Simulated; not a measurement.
{"material": "amorphous SiO₂/largely crystalline HfO₂ with an oxide layer of 75% Ba and 25% Ca", "family": "dipole layers between amorphous silica and largely crystalline hafnia", "design": {"dopant": "Ca", "codopant": "Ba", "share": 75}, "added_cations_1e14_per_cm2": {"Ba": 5.44, "Ca": 1.81}, "method": "Learned potentials made this structure. NEP89 quenched the two films, and PET-MAD relaxed them, and then, with every mass set to 25 u, melted the middle of the stack at 5000 K, held it at 3200 K for 4.5 ps, cooled it to 1400 K in 9 ps and then to 100 K, and relaxed it. r²SCAN at 500 eV (PAW, Γ point, dipole correction) then relaxed it for up to 12 steps, towards 0.12 eV/Å. Atoms tagged 0 stayed where the potentials put them, and those tagged 2 moved as one body. The undoped stacks' and crystalline oxides' values were calculated beforehand in the DFT code, with the same PAW files. A threshold shift is the vacuum step of a blank, which is the same stack with a layer of HfO₂, less this stack's.", "check_against_measurements": "This method missed its check: for six elements, differences between mean shifts were 0.32 V off, where 0.25 was allowed and predicting no change gives 0.44. That supports a large change's direction, and not its size. The other quantities are unchecked. No measured shift was compared for Ba. No measured shift was compared for Ca.", "limits": "There is no silicon channel, gate metal or fixed charge, and the layer was put at the interface by hand. The potentials have no explicit long-range electrostatics. PET-MAD's energies favour large dipoles more than r²SCAN's do, so it probably exaggerates differences between layers. The slab's free faces can set its gap. The melt's height is fixed by an assumed volume for each oxide, which the added thickness mostly repeats.", "note": "This is one small glass. Its step scatters from glass to glass by 0.6 to 1.2 V, depending on the layer, so only the mean of many is a prediction. A state's shares are as the DFT code divides it among the atoms, and another division would give other shares.", "zero_of_the_shifts": "The blank only adds HfO₂ to HfO₂, which should shift nothing, yet its vacuum step lies 0.26 ± 0.05 V from that of the stack with no layer, for an unknown cause. So the zero of these shifts is unsure by about that much, and those from the blank were mostly more negative than the measured ones.", "threshold_shift_of_all_cells_V": {"mean": -1.33, "standard_error": 0.085, "cells": 128, "mean_from_the_stack_with_no_layer": -1.065}, "r2SCAN": {"vacuum_step_hafnia_less_silica_eV": -0.506, "slab_gap_eV": 4.117, "highest_filled_state_shares": {"O": 0.94, "Si": 0.0, "Hf": 0.05, "Ba": 0.0, "Ca": 0.0}, "lowest_empty_state_shares": {"O": 0.62, "Si": 0.14, "Hf": 0.03, "Ba": 0.16, "Ca": 0.05}, "threshold_shift_V": -1.285, "largest_force_left_eV_per_angstrom": 0.095, "dopants": {"Ba": {"effective_coordination_number": 5.54, "oxygen_bond_angstrom": 2.735, "share_of_its_oxygens_on_Si": 0.46, "share_of_its_oxygens_on_Hf": 0.62}, "Ca": {"effective_coordination_number": 5.23, "oxygen_bond_angstrom": 2.363, "share_of_its_oxygens_on_Si": 0.64, "share_of_its_oxygens_on_Hf": 0.45}}, "Si_O_Si_bridges": 42, "oxygens_on_one_Si": 12, "O_O_bonds": 0}, "structure_from_the_learned_potentials": {"cell_angstrom": [10.5, 10.5, 30.0], "elements": "O O Si O Si O Si O O O O Si O Si O O Si O O O O O O Si O O O O Si O O O Si Si Si O O Si O O Si O Si O O Si Si O O Si O Si Si O Si Si O O O O O O O O O O O Si O O Si Si Hf O O Hf O Hf Hf O O O O O O Hf O Hf O O O O O Hf Hf O Hf Hf O O Hf Hf O O Hf Hf Hf O O Hf O Hf O O O O O O Hf Hf O O O Hf O Hf O O O O O O O O O O O O Hf O O O Hf Hf O O O O O Ba Ca Ba Ba Ca O Ba Ba O O Ba", "tags": "1110001100010010101011111100111101111010010011000101000010111001101101012222221122122222112122221221112112112121112222121212112111211111211211211111111111111111", "positions_angstrom": [[2.146, 9.764, 12.758], [3.1, 5.406, 10.444], [0.071, 6.655, 13.204], [10.055, 2.446, 9.292], [4.059, 4.326, 6.342], [10.076, 6.903, 8.134], [1.616, 5.799, 10.99], [7.386, 9.194, 12.172], [9.13, 8.247, 6.256], [6.52, 6.773, 8.097], [8.006, 0.011, 6.188], [5.872, 8.587, 11.932], [5.602, 4.932, 6.277], [1.937, 6.441, 6.035], [1.171, 7.083, 10.076], [5.473, 0.71, 6.925], [8.516, 6.292, 10.731], [7.048, 4.171, 8.329], [9.43, 6.626, 12.03], [9.766, 10.467, 8.041], [8.775, 0.412, 10.509], [5.689, 8.232, 10.359], [3.723, 0.454, 10.791], [3.127, 1.58, 9.814], [7.43, 2.912, 10.708], [6.435, 6.572, 15.151], [3.003, 5.303, 5.496], [2.064, 6.485, 7.66], [8.413, 0.059, 12.058], [4.518, 5.036, 13.961], [0.791, 4.332, 11.21], [7.055, 5.511, 10.897], [3.913, 1.186, 6.769], [0.63, 9.736, 13.521], [7.611, 4.22, 9.886], [3.678, 1.355, 13.44], [1.557, 6.332, 12.513], [9.46, 9.825, 6.551], [9.093, 5.036, 9.831], [7.665, 1.368, 8.382], [1.809, 9.397, 6.292], [8.198, 7.67, 9.93], [6.841, 5.403, 7.274], [6.835, 9.361, 8.301], [7.729, 1.01, 13.146], [0.754, 3.139, 10.053], [6.793, 7.977, 9.156], [0.389, 10.054, 5.767], [3.007, 0.001, 6.059], [3.519, 0.159, 12.393], [3.948, 2.685, 6.05], [3.13, 4.253, 9.298], [1.074, 7.456, 8.495], [0.328, 6.162, 5.73], [9.141, 1.09, 9.057], [9.542, 6.713, 6.608], [0.254, 8.145, 13.846], [3.537, 4.511, 7.823], [3.933, 3.004, 9.982], [3.45, 0.416, 18.848], [1.667, 1.859, 10.514], [3.166, 1.264, 8.214], [1.465, 8.93, 7.855], [9.919, 10.187, 12.592], [4.801, 9.636, 12.628], [2.218, 7.992, 5.53], [5.847, 9.38, 19.216], [5.072, 6.515, 14.226], [8.254, 5.712, 6.494], [1.588, 3.892, 8.919], [6.946, 0.243, 7.431], [4.448, 9.699, 18.366], [9.942, 8.825, 24.066], [2.938, 2.328, 22.497], [8.187, 4.732, 24.493], [8.191, 0.918, 22.978], [9.936, 2.33, 22.494], [4.689, 0.918, 22.981], [4.815, 5.116, 19.208], [8.091, 1.132, 20.854], [2.939, 7.575, 22.481], [1.19, 9.97, 24.498], [8.211, 6.42, 20.817], [8.193, 9.974, 24.499], [9.94, 5.048, 22.678], [6.441, 8.826, 24.07], [6.439, 10.302, 22.689], [1.192, 6.163, 22.961], [8.433, 5.237, 16.92], [8.273, 3.671, 20.438], [4.687, 9.973, 24.504], [1.209, 1.045, 20.837], [9.945, 7.576, 22.478], [2.941, 3.581, 24.079], [6.44, 3.584, 24.074], [8.188, 2.288, 24.45], [2.975, 1.992, 20.358], [9.938, 3.582, 24.076], [9.942, 10.302, 22.682], [1.09, 6.374, 20.901], [7.861, 0.085, 18.935], [8.373, 5.17, 19.016], [4.691, 2.286, 24.454], [5.036, 3.93, 20.723], [6.595, 7.746, 20.338], [1.19, 0.917, 22.976], [10.001, 2.466, 20.311], [9.765, 6.707, 18.686], [1.19, 7.527, 24.437], [10.011, 7.704, 20.357], [1.19, 4.726, 24.494], [1.569, 4.054, 18.22], [8.322, 8.898, 20.055], [3.634, 8.263, 18.53], [6.44, 5.049, 22.673], [8.193, 7.533, 24.432], [6.435, 2.328, 22.494], [2.942, 5.046, 22.68], [2.665, 7.443, 20.317], [8.191, 6.166, 22.959], [4.607, 5.336, 17.072], [4.692, 4.73, 24.495], [1.168, 8.725, 19.879], [2.94, 8.824, 24.069], [6.53, 6.473, 18.845], [6.542, 4.998, 16.426], [1.186, 2.283, 24.451], [4.689, 6.728, 20.714], [1.689, 5.414, 16.624], [3.949, 7.377, 15.1], [6.442, 7.579, 22.48], [4.667, 9.943, 16.748], [10.006, 3.89, 18.586], [1.364, 3.393, 20.169], [1.69, 8.157, 16.534], [1.484, 2.639, 16.867], [4.694, 7.532, 24.432], [6.47, 1.459, 18.668], [6.474, 2.559, 20.387], [2.94, 10.3, 22.685], [6.512, 4.055, 18.451], [4.781, 1.273, 20.934], [4.69, 6.165, 22.959], [3.07, 6.826, 16.97], [9.595, 1.219, 18.782], [5.593, 7.303, 12.877], [3.476, 3.315, 18.766], [6.644, 3.301, 15.526], [8.265, 10.177, 17.036], [1.009, 10.372, 17.767], [10.282, 6.667, 16.405], [9.127, 2.457, 16.43], [4.653, 2.14, 16.873], [2.986, 9.432, 15.105], [10.37, 5.6, 14.37], [6.062, 3.026, 12.758], [2.095, 4.029, 14.338], [2.815, 5.91, 18.936], [0.887, 10.484, 14.906], [6.944, 9.497, 15.1]]}, "structure_after_r2SCAN": {"cell_angstrom": [10.5, 10.5, 30.0], "elements": "O O Si O Si O Si O O O O Si O Si O O Si O O O O O O Si O O O O Si O O O Si Si Si O O Si O O Si O Si O O Si Si O O Si O Si Si O Si Si O O O O O O O O O O O Si O O Si Si Hf O O Hf O Hf Hf O O O O O O Hf O Hf O O O O O Hf Hf O Hf Hf O O Hf Hf O O Hf Hf Hf O O Hf O Hf O O O O O O Hf Hf O O O Hf O Hf O O O O O O O O O O O O Hf O O O Hf Hf O O O O O Ba Ca Ba Ba Ca O Ba Ba O O Ba", "tags": "1110001100010010101011111100111101111010010011000101000010111001101101012222221122122222112122221221112112112121112222121212112111211111211211211111111111111111", "positions_angstrom": [[2.191, 9.61, 12.67], [3.138, 5.397, 10.388], [0.152, 6.519, 13.144], [10.055, 2.446, 9.292], [4.059, 4.326, 6.342], [10.076, 6.903, 8.134], [1.665, 5.798, 10.942], [7.39, 9.236, 12.075], [9.13, 8.247, 6.256], [6.52, 6.773, 8.097], [8.006, 0.011, 6.188], [5.921, 8.548, 11.864], [5.602, 4.932, 6.277], [1.937, 6.441, 6.035], [1.194, 7.091, 10.063], [5.473, 0.71, 6.925], [8.539, 6.26, 10.714], [7.048, 4.171, 8.329], [9.477, 6.58, 11.998], [9.766, 10.467, 8.041], [8.869, 0.372, 10.495], [5.653, 8.232, 10.299], [3.719, 0.352, 10.708], [3.126, 1.543, 9.812], [7.587, 2.853, 10.63], [6.819, 6.227, 14.82], [3.003, 5.303, 5.496], [2.064, 6.485, 7.66], [8.538, -0.019, 12.036], [4.743, 4.852, 13.669], [0.828, 4.337, 11.162], [7.108, 5.436, 10.888], [3.913, 1.186, 6.769], [0.712, 9.56, 13.501], [7.68, 4.195, 9.854], [3.719, 1.261, 13.313], [1.652, 6.341, 12.449], [9.46, 9.825, 6.551], [9.134, 5.046, 9.77], [7.665, 1.368, 8.382], [1.809, 9.397, 6.292], [8.182, 7.65, 9.946], [6.841, 5.403, 7.274], [6.835, 9.361, 8.301], [7.99, 0.963, 13.161], [0.77, 3.118, 10.041], [6.793, 7.977, 9.156], [0.389, 10.054, 5.767], [3.007, 0.001, 6.059], [3.527, 0.043, 12.303], [3.948, 2.685, 6.05], [3.16, 4.208, 9.293], [1.074, 7.456, 8.495], [0.328, 6.162, 5.73], [9.141, 1.09, 9.057], [9.542, 6.713, 6.608], [0.294, 7.977, 13.895], [3.537, 4.511, 7.823], [3.949, 2.958, 9.995], [4.004, 0.236, 18.517], [1.676, 1.835, 10.531], [3.166, 1.264, 8.214], [1.465, 8.93, 7.855], [9.996, 9.935, 12.53], [4.782, 9.493, 12.582], [2.218, 7.992, 5.53], [6.362, 9.134, 18.885], [5.395, 6.27, 13.997], [8.254, 5.712, 6.494], [1.632, 3.813, 8.895], [6.946, 0.243, 7.431], [4.959, 9.483, 18.061], [10.485, 8.575, 23.734], [3.482, 2.078, 22.166], [8.73, 4.482, 24.161], [8.734, 0.668, 22.646], [10.48, 2.08, 22.163], [5.232, 0.668, 22.649], [5.272, 4.844, 18.923], [8.603, 0.872, 20.52], [3.482, 7.326, 22.149], [1.733, 9.72, 24.166], [8.727, 6.163, 20.49], [8.736, 9.724, 24.167], [10.484, 4.799, 22.346], [6.984, 8.577, 23.738], [6.982, 10.053, 22.357], [1.735, 5.914, 22.629], [8.898, 5.023, 16.652], [8.789, 3.411, 20.144], [5.23, 9.724, 24.172], [1.777, 0.834, 20.487], [10.488, 7.326, 22.146], [3.484, 3.331, 23.747], [6.983, 3.335, 23.742], [8.731, 2.038, 24.118], [3.557, 1.832, 20.044], [10.482, 3.332, 23.745], [10.485, 10.053, 22.351], [1.623, 6.135, 20.58], [8.366, -0.167, 18.635], [8.902, 4.905, 18.728], [5.235, 2.036, 24.122], [5.399, 3.574, 20.406], [7.12, 7.483, 19.989], [1.734, 0.667, 22.645], [10.533, 2.221, 19.984], [10.32, 6.415, 18.409], [1.733, 7.278, 24.105], [10.537, 7.456, 20.054], [1.734, 4.476, 24.163], [2.03, 3.851, 17.896], [8.845, 8.629, 19.713], [4.119, 8.067, 18.256], [6.983, 4.8, 22.341], [8.736, 7.284, 24.1], [6.979, 2.079, 22.162], [3.485, 4.796, 22.349], [3.181, 7.22, 20.027], [8.734, 5.917, 22.627], [5.071, 5.153, 16.808], [5.235, 4.48, 24.163], [1.679, 8.49, 19.598], [3.483, 8.575, 23.737], [7.06, 6.249, 18.477], [7.011, 4.768, 16.214], [1.729, 2.033, 24.119], [5.225, 6.447, 20.386], [2.11, 5.243, 16.334], [4.382, 7.191, 14.914], [6.985, 7.329, 22.148], [5.146, 9.693, 16.436], [10.492, 3.61, 18.261], [1.873, 3.182, 19.843], [2.147, 7.977, 16.273], [2.008, 2.464, 16.508], [5.237, 7.283, 24.1], [6.999, 1.227, 18.314], [6.982, 2.307, 20.051], [3.483, 10.051, 22.353], [6.981, 3.813, 18.235], [5.329, 0.978, 20.602], [5.234, 5.915, 22.628], [3.507, 6.621, 16.727], [10.096, 0.968, 18.452], [5.834, 7.204, 12.72], [3.957, 3.116, 18.396], [7.038, 3.078, 15.306], [8.744, 9.861, 16.753], [1.558, 10.181, 17.586], [10.707, 6.526, 16.182], [9.533, 2.058, 16.032], [5.031, 1.887, 16.509], [3.343, 9.194, 14.845], [10.516, 5.368, 14.21], [6.249, 2.85, 12.692], [2.325, 3.793, 14.108], [3.289, 5.687, 18.647], [1.004, 10.371, 14.829], [7.328, 8.988, 15.011]]}, "run_times": ["melt and quench of 2 cells with the learned potential PET-MAD, 64 runs (160 atoms): 2,040 to 4,809 s each on 4 vCPUs (AMD EPYC, Intel Xeon).", "r²SCAN relaxation, 128 runs (160 atoms): 93 to 1,182 s each on 16 vCPUs (AMD EPYC, Intel Xeon).", "HSE06 single point, 4 runs (160 atoms): 399 to 710 s each on 16 vCPUs (AMD EPYC, Intel Xeon)."]}